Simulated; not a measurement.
{"formula": "AgZn5Al2", "space_group": "Pbam", "property": "relaxed structure and formation energy", "method": {"name": "r²SCAN", "program": "dft", "known_error": "On alloys and other crystals with few anions or none in our tests, it missed measured formation enthalpies by 0.05 eV per atom and volumes by 1.5% on average. Its competing phases and elements may have used any of our builds. Put on one zero, their energies agreed within 0.13 meV per atom in nine of ten, but about one magnetic run in fifty ended in another state."}, "notes": ["A learned potential took the relaxation's first steps, and DFT finished it. No distortion of lower symmetry was looked for, except any that an order of spins or orbitals brings, so the crystal may be unstable against one.", "The hull is built from a list of measured and predicted phases of these elements, in the same method. Most of those were relaxed by a learned potential and then loosely by DFT, which in a few left the potential's cell as it was.", "In our tests the cohesive energies of 22 transition metals missed by 0.4 eV per atom on average, and a compound carries its elements' errors in proportion.", "The states at the Fermi level are averaged over about 0.1 eV.", "A label such as Zn1 counts that element's sites, in the structure's order.", "The formation energy is relative to fcc Ag, hcp Zn and fcc Al.", "Our list of phases has no other structure of this formula, so none was compared."], "values": {"formation_energy_eV_per_atom": 0.038, "energy_above_hull_meV_per_atom": 62, "cohesive_energy_eV_per_atom": 2.14, "band_gap_eV": 0.0, "states_at_fermi_level_per_eV_per_atom": 0.29, "unenhanced_sommerfeld_coefficient_mJ_per_K2_per_mol_of_atoms": 0.67, "density_g_per_cm3": 6.68, "volume_Å3_per_atom": 15.19, "magnetic_order": "none", "dimensions_of_bonding": 3, "is_polar": false, "nearest_neighbours_Å": {"Zn–Al": 2.67, "Ag–Zn": 2.71, "Zn–Zn": 2.71}, "neighbours": {"Ag": "8 Zn (2 at 2.71, 4 at 2.81 and 2 at 2.89 Å) and 4 Al at 2.79 Å [cuboctahedron]", "Zn1": "2 Ag at 2.71 Å, 4 Al at 2.77 Å and 6 Zn (4 at 2.78 and 2 at 2.90 Å) [cuboctahedron]", "Zn2": "7 Zn at 2.71 to 2.90 Å, 4 Al (2 at 2.75 and 2 at 2.76 Å) and 1 Ag at 2.89 Å [cuboctahedron]", "Zn3": "4 Al at 2.67 to 2.95 Å, 6 Zn (2 at 2.74, 2 at 2.76 and 2 at 2.78 Å) and 2 Ag at 2.81 Å [cuboctahedron]", "Al": "10 Zn at 2.67 to 2.95 Å and 2 Ag at 2.79 Å [cuboctahedron]"}, "shortest_distances_of_other_pairs_Å": {"Ag–Ag": 3.87, "Al–Al": 3.87}, "lowest_mixture_of_other_formulas": [{"formula": "AgZn5", "space_group": "P-62m", "share_of_atoms": 0.75, "formation_energy_eV_per_atom": -0.032, "structure_is_from": "OQMD"}, {"formula": "Al", "share_of_atoms": 0.25}], "energy_above_that_mixture_meV_per_atom": 62}, "structure": {"cell": {"a": 5.428, "b": 11.561, "c": 3.872}, "sites": [["Ag", "2a", 0, 0, 0], ["Zn", "2c", 0, 0.5, 0], ["Zn", "4g", 0.0002, 0.2496, 0], ["Zn", "4h", 0.2448, 0.3713, 0.5], ["Al", "4h", 0.2469, 0.6269, 0.5]], "relaxed_in": "r²SCAN", "before_relaxation": {"source": "a calculated one from the Alexandria database", "space_group": "Pbam", "cell": {"a": 5.7, "b": 11.228, "c": 3.957}, "sites": [["Ag", "2a", 0, 0, 0], ["Zn", "2c", 0, 0.5, 0], ["Zn", "4g", 0.001, 0.2513, 0], ["Zn", "4h", 0.242, 0.3725, 0.5], ["Al", "4h", 0.2467, 0.6262, 0.5]]}}, "notes_on_the_results": {"notes": ["No lower state came from starting with parallel spins."]}, "run_times": {"relaxation_and_ground_state": ["The learned potential PET-MAD, first guess at the structure, which DFT may not use (16 atoms): 12 s on 4 vCPUs (AMD EPYC).", "r²SCAN single point, 2 runs (16 atoms): 10 s (140 k-points, light settings) and 14 s (32 k-points, spin-polarised) on 4 vCPUs (AMD EPYC).", "r²SCAN single point, 3 runs (16 atoms): from 8 s (140 k-points, spin-polarised, light settings) to 14 s (378 k-points) on 16 vCPUs, summing to 31 s.", "r²SCAN relaxation, 3 runs (16 atoms): from 18 s (180 k-points, 9 steps) to 42 s (378 k-points, 11 steps) on 16 vCPUs (AMD EPYC), summing to 88 s.", "r²SCAN single point with band energies (16 atoms, 210 k-points, bands at 183 k-points): 14 s on 16 vCPUs (AMD EPYC).", "Together these used 38 vCPU-minutes."]}}